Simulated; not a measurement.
{"formula": "Ga3Al", "space_group": "Imm2", "property": "relaxed structure and formation energy", "method": {"name": "r²SCAN", "program": "dft", "known_error": "On alloys and other crystals with few anions or none in our tests, it missed measured formation enthalpies by 0.05 eV per atom and volumes by 1.5% on average. Its competing phases and elements may have used any of our builds. Put on one zero, their energies agreed within 0.13 meV per atom in nine of ten, but about one magnetic run in fifty ended in another state."}, "notes": ["A learned potential took the relaxation's first steps, and DFT finished it. No distortion of lower symmetry was looked for, except any that an order of spins or orbitals brings, so the crystal may be unstable against one.", "The hull is built from a list of measured and predicted phases of these elements, in the same method. Most of those were relaxed by a learned potential and then loosely by DFT, which in a few left the potential's cell as it was.", "The states at the Fermi level are averaged over about 0.1 eV.", "A label such as Ga1 counts that element's sites, in the structure's order.", "The formation energy is relative to α-Ga and fcc Al."], "structure": {"cell": {"a": 2.848, "b": 9.87, "c": 4.936}, "sites": [["Ga", "2a", 0, 0, 0], ["Ga", "4d", 0, 0.2355, 0.3429], ["Al", "2b", 0, 0.5, 0.0179]], "relaxed_in": "r²SCAN", "before_relaxation": {"source": "a calculated one from the Alexandria database", "space_group": "Imm2", "cell": {"a": 2.86, "b": 9.95, "c": 5.126}, "sites": [["Ga", "2a", 0, 0, 0], ["Ga", "4d", 0, 0.2404, 0.345], ["Al", "2b", 0, 0.5, 0.0156]]}}, "values": {"formation_energy_eV_per_atom": 0.144, "energy_above_hull_meV_per_atom": 144, "cohesive_energy_eV_per_atom": 2.88, "band_gap_eV": 0.0, "states_at_fermi_level_per_eV_per_atom": 0.38, "unenhanced_sommerfeld_coefficient_mJ_per_K2_per_mol_of_atoms": 0.89, "density_g_per_cm3": 5.65, "volume_Å3_per_atom": 17.34, "magnetic_order": "none", "dimensions_of_bonding": 3, "is_polar": true, "nearest_neighbours_Å": {"Ga–Al": 2.77, "Ga–Ga": 2.85}, "neighbours": {"Ga1": "4 Al (2 at 2.77 and 2 at 2.93 Å) and 8 Ga (2 at 2.85, 2 at 2.88 and 4 at 3.07 Å) [anticuboctahedron]", "Ga2": "9 Ga at 2.85 to 3.07 Å and 3 Al (2 at 2.86 and 1 at 3.06 Å) [anticuboctahedron]", "Al": "10 Ga at 2.77 to 3.06 Å and 2 Al at 2.85 Å [anticuboctahedron]"}, "lowest_mixture_of_other_formulas": [{"formula": "Ga", "share_of_atoms": 0.75}, {"formula": "Al", "share_of_atoms": 0.25}], "energy_above_that_mixture_meV_per_atom": 144}, "notes_on_the_results": {"notes": ["Another structure of this formula, one from the Materials Project in space group I4/mmm, lies 16 meV per atom below the crystal. That structure has a formation energy of 0.129 eV per atom and 17.2 Å³ per atom, and is listed with 4 atoms in its primitive cell. On its own mesh of k-points, that structure's gap is zero in r²SCAN.", "No lower state came from starting with parallel or opposed spins."]}, "run_times": {"relaxation_and_ground_state": ["The learned potential PET-MAD, first guess at the structure, which DFT may not use (4 atoms): 8 s on 4 vCPUs (Intel Xeon).", "r²SCAN single point, 9 runs: from 6 s (4 atoms, 480 k-points, light settings) to 33 s (8 atoms, 240 k-points, spin-polarised, light settings) on 4 vCPUs, summing to 2.4 min.", "r²SCAN relaxation, 2 runs (4 atoms): 21 s (648 k-points, 6 steps) and 50 s (512 k-points, 14 steps) on 4 vCPUs (Intel Xeon).", "r²SCAN relaxation (4 atoms, 3,072 k-points, 22 steps): 36 s on 16 vCPUs (AMD EPYC).", "r²SCAN single point with band energies (4 atoms, 648 k-points, bands at 478 k-points): 28 s on 4 vCPUs (Intel Xeon).", "Together these used 26 vCPU-minutes."]}}